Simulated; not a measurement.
{"formula": "HfNbN", "space_group": "P3m1", "property": "relaxed structure and formation energy", "method": {"name": "r²SCAN", "program": "dft", "known_error": "On compounds other than oxides and halides in our tests, it missed measured formation enthalpies by 0.06 eV per atom and volumes by 1.6% on average. Its competing phases and elements may have used any of our builds. Put on one zero, their energies agreed within 0.13 meV per atom in nine of ten, but about one magnetic run in fifty ended in another state."}, "notes": ["A learned potential took the relaxation's first steps, and DFT finished it. No distortion of lower symmetry was looked for, except any that an order of spins or orbitals brings, so the crystal may be unstable against one.", "The values with spin–orbit coupling rest on a further run, with no atom moved. All the others leave it out.", "The hull is built from a list of measured and predicted phases of these elements, in the same method. Most of those were relaxed by a learned potential and then loosely by DFT, which in a few left the potential's cell as it was.", "In our tests the cohesive energies of 22 transition metals missed by 0.4 eV per atom on average, and a compound carries its elements' errors in proportion.", "The states at the Fermi level are averaged over about 0.1 eV.", "The formation energy is relative to hcp Hf, bcc Nb and N₂ molecules.", "Our list of phases has no other structure of this formula, so none was compared."], "values": {"formation_energy_eV_per_atom": -1.201, "energy_above_hull_meV_per_atom": 78, "cohesive_energy_eV_per_atom": 7.06, "band_gap_eV": 0.0, "states_at_fermi_level_per_eV_per_atom": 0.22, "unenhanced_sommerfeld_coefficient_mJ_per_K2_per_mol_of_atoms": 0.51, "density_g_per_cm3": 10.92, "volume_Å3_per_atom": 14.47, "magnetic_order": "none", "formation_energy_with_spin_orbit_eV_per_atom": -1.204, "band_gap_with_spin_orbit_eV": 0.0, "states_at_fermi_level_with_spin_orbit_per_eV_per_atom": 0.21, "dimensions_of_bonding": 3, "is_polar": true, "nearest_neighbours_Å": {"Hf–N": 2.22, "Nb–N": 2.22}, "neighbours": {"Hf": "3 N at 2.22 Å, 6 Nb (3 at 3.09 and 3 at 3.12 Å) and 6 Hf at 3.16 Å", "Nb": "3 N at 2.22 Å, 6 Hf (3 at 3.09 and 3 at 3.12 Å) and 6 Nb at 3.16 Å", "N": "3 Nb at 2.22 Å and 3 Hf at 2.22 Å [NNb₃Hf₃ octahedron]"}, "lowest_mixture_of_other_formulas": [{"formula": "HfN", "space_group": "P6_3/mmc", "share_of_atoms": 0.667, "formation_energy_eV_per_atom": -1.918, "structure_is_from": "OQMD"}, {"formula": "Nb", "share_of_atoms": 0.333}], "energy_above_that_mixture_meV_per_atom": 78}, "structure": {"cell": {"a": 3.159, "c": 5.025}, "sites": [["Hf", "1a", 0, 0, 0], ["Nb", "1b", "1/3", "2/3", 0.4962], ["N", "1c", "2/3", "1/3", 0.7475]], "relaxed_in": "r²SCAN", "before_relaxation": {"source": "a calculated one from the Alexandria database", "space_group": "P3m1", "cell": {"a": 3.177, "c": 5.041}, "sites": [["Hf", "1a", 0, 0, 0], ["Nb", "1b", "1/3", "2/3", 0.4978], ["N", "1c", "2/3", "1/3", 0.75]]}}, "notes_on_the_results": {"notes": ["Through its 3 N, Hf shares edges with 3 Nb, and corners with 6 Hf (Hf–N–Hf 91°) and 3 Nb. Through its 3 N, Nb shares edges with 3 Hf, and corners with 3 Hf and 6 Nb (Nb–N–Nb 91°).", "The HfN in the mixture lies 39 meV per atom below a measured form, which is in space group Fm-3m (COD 1539063).", "No lower state came from starting with parallel spins.", "Its electrons could fill whole bands, but these overlap the next by at least 0.70 eV."]}, "run_times": {"relaxation_and_ground_state": ["The learned potential PET-MAD, first guess at the structure, which DFT may not use (3 atoms): 10 s on 4 vCPUs (Intel Xeon).", "r²SCAN single point, 4 runs (3 atoms): from 6 s (847 k-points, light settings) to 9 s (847 k-points, spin-polarised, light settings) on 4 vCPUs (Intel Xeon), summing to 32 s.", "r²SCAN relaxation (3 atoms, 972 k-points, 5 steps): 13 s on 4 vCPUs (Intel Xeon).", "r²SCAN relaxation (3 atoms, 5,616 k-points, 5 steps): 10 s on 16 vCPUs (AMD EPYC).", "r²SCAN single point with band energies, 3 runs (3 atoms, 1,176 k-points): from 10 s (bands at 46 k-points) to 17 s (bands at 540 k-points) on 4 vCPUs (Intel Xeon), summing to 37 s.", "r²SCAN single point with band energies (3 atoms, 1,176 k-points, bands at 1,898 k-points): 7 s on 16 vCPUs (AMD EPYC).", "r²SCAN single point with density of states (3 atoms, 3,600 k-points): 23 s on 4 vCPUs (Intel Xeon).", "r²SCAN+SOC single point with density of states (3 atoms, 3,600 k-points): 24 s on 16 vCPUs (Intel Xeon).", "Together these used 19 vCPU-minutes."]}}